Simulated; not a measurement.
{"formula": "Ag2SiSe3", "space_group": "P2_1/c", "property": "point defect", "of": {"defect": "interstitial Ag"}, "method": {"name": "r²SCAN supercell at one k-point, searched from several starting structures in PBEsol, corrected for its size, and set against HSE06's band edges", "program": "VASP 6.6.1, with our DFT code for the band edges and the permittivity, and pydefect 0.10.1 for the correction"}, "notes": ["Charges from +3 to −1 were calculated, in a supercell of 48 atoms whose images lie 9.8 Å apart. There, at one mean-value k-point, away from Γ, VASP relaxed ten defect structures with PBEsol, and then, with r²SCAN, the best at each charge that the defect held. A relaxation stops, often at its first step in the second functional, once it is predicted to gain under 4 meV more in the first or 8 meV in the second, and that gain is counted. One that runs out of steps may have up to 50 meV left. The size correction (after Kumagai and Oba) uses a static permittivity of 10.3 to 12.2 by axis.", "Where Ag has a partly filled d or f shell, its levels are less sure, since r²SCAN misplaces such a shell.", "Only its likeliest places were calculated, so a lower one may have been missed. Only the nearest neighbours are listed, so longer bonds may be left out.", "The remaining notes are on the crystal's structure and ground state.", "r²SCAN puts Cu's and Ag's filled d levels too high, so such a compound's gap is typically 0.6 to 1.1 eV too narrow, and can close."], "structure": {"cell": {"a": 6.865, "b": 6.967, "c": 13.838, "beta": 117.86}, "sites": [["Ag", "4e", 0.013, 0.1344, 0.3654], ["Ag", "4e", 0.266, 0.5412, 0.7605], ["Si", "4e", 0.341, 0.6551, 0.4993], ["Se", "4e", 0.0387, 0.7473, 0.8476], ["Se", "4e", 0.3448, 0.1772, 0.0239], ["Se", "4e", 0.3874, 0.6964, 0.1523]], "relaxed_in": "r²SCAN", "starting_structure": "a guess, made by putting other elements into another crystal's structure, and relaxing or resizing it with learned potentials"}, "values": {"host_band_gap_eV": 1.68, "stable_charges": [1, 0], "transition_levels": [{"charges": "+1/0", "above_valence_band_eV": 1.66, "below_conduction_band_eV": 0.02, "kind": "shallow donor"}], "formation_energy_with_fermi_level_at_valence_band_top_eV": {"+1": -0.43, "0": 1.23, "-1": 3.66}, "formation_energy_with_fermi_level_in_mid_gap_eV": 0.41, "growth_for_these_energies": {"favours_the_defect": "most", "chemical_potentials_from_elements_at_0_K_eV": {"Ag": 0.0}, "in_equilibrium_with": ["the phases into which the crystal would decompose, in its place", "elemental Ag"]}, "opposite_growth": {"chemical_potentials_from_elements_at_0_K_eV": {"Ag": -0.27}, "in_equilibrium_with": ["the phases into which the crystal would decompose, in its place", "elemental Se", "solid Ag₈SiSe₆ from Alexandria", "solid SiSe₂ (structure by analogy)"], "adds_to_formation_energy_eV": 0.27}}, "ground_state": {"method": "r²SCAN", "program": "our DFT code", "energy_above_hull_meV_per_atom": 18, "magnetic_order": "none"}, "notes_on_the_results": {"notes": ["Aligned by the mean electrostatic potential, HSE06's valence-band top lies 0.39 eV below r²SCAN's, and its conduction-band bottom 0.18 eV above r²SCAN's, whose gap is 1.11 eV with the supercell's settings. Unless it is said below, a deep level stays put while those edges move, so its depth changes by that edge's shift.", "The level (+1/0) is shallow: no deeper state of its electron was found by a search that began in PBEsol, and a hydrogen-like model with a calculated band mass of 0.18 free-electron masses binds it by roughly 0.02 eV. No negative state was found to be stable in the gap (though the crossing (+1/−1) lies only 0.36 eV inside the conduction band).", "At a charge of +1, it has 4 Se at 2.64 to 2.72 Å and 3 Ag at 2.85 to 3.10 Å.", "At a charge of −1 it or the atoms near it can rearrange, but the best such structure that was found misses being stable by 0.75 eV where it comes nearest: it has 2 Si at 2.71 to 2.77 Å, 4 Se at 2.81 to 3.11 Å and 4 Ag at 2.85 to 2.94 Å.", "These energies put the crystal 18 meV per atom above its competing phases of other formulas, which is within the functional's error, so it is taken as level with them, which narrows the chemical potentials' range or fixes them.", "With the Fermi level less than 0.43 eV above the valence-band top its energy is below zero, so it would form until it had pushed the Fermi level back.", "The remaining notes are on the crystal's structure and ground state.", "An estimate puts this formula's other structure higher. It rests on a stored DFT result in our DFT code's r²SCAN+rVV10, shifted by a fit to the scale of our DFT code's r²SCAN. Only the shift depends on a structure that a learned potential relaxed."], "on_the_method": {"known_error": "This sort of defect wasn't checked systematically, but donors' levels deeper than 0.1 eV were 0.4 eV from measured ones on average, and anion vacancies' 0.6 eV; formation energies were 0.5 eV off for Schottky and Frenkel pairs, nearly all in halides, and a like calculation of neutral oxygen vacancies was 0.8 eV off."}}, "run_times": {"this_property": ["Our DFT code, r²SCAN single point (24 atoms, 18 k-points): 22 s on 4 vCPUs (AMD EPYC).", "Our DFT code, HSE06 single point with band energies (24 atoms, 36 k-points, bands at 3 k-points): 8.3 min on 32 vCPUs (AMD EPYC).", "Our DFT code, r²SCAN single point with band energies (24 atoms, 36 k-points, bands at 4 k-points): 13 s on 16 vCPUs (AMD EPYC).", "Our DFT code, r²SCAN DFPT Γ-point phonons, permittivity and Born charges with their ground state (24 atoms, 48 k-points, further k-points of its own for the field's response): 8.9 min on 16 vCPUs (AMD EPYC).", "pydefect, finite-size charge corrections, 10 runs: 2 to 5 s each on 4 vCPUs, summing to 30 s.", "Its runs, timed or not, include those on the perfect crystal, and any on an element, but not those behind its hull of competing phases."]}}